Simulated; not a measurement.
{"formula": "Ba3YSn2O9", "space_group": "P-3m1", "property": "magnetic ordering temperature, exchange couplings and magnons", "method": {"name": "r²SCAN linear response, with a classical Monte Carlo", "program": "The DFT code and UppASD 6.0.2"}, "notes": ["These values belong to the calculated collinear order, which may well not be the real one, and another order would have others.", "The spins are turned slightly, with all the electrons free to relax, and the energy is mapped on E = −Σ J e·e over pairs of unit vectors, so a positive J favours parallel spins.", "The Curie–Weiss temperature is much rougher than an ordering temperature, and can have the wrong sign where couplings compete.", "A coupling's neighbours are the number of such pairs that an atom of its first site has, on average.", "An element's sites are numbered as they come in the structure.", "The values leave out spin–orbit coupling.", "The remaining notes are on the crystal's structure and ground state.", "r²SCAN can give a metal moments that are too large, or that the real one lacks, and can choose the wrong order."], "caution": "Some of these results are doubtful; see the notes after them.", "values": {"curie_temperature_K": 60, "mean_field_temperature_K": 82, "curie_weiss_temperature_K": 82, "model_keeps_the_order": true, "magnon_bandwidth_meV": 557, "mean_spins_with_what_they_induce_μB": {"O1": 0.08, "O2": 0.12}, "chief_couplings": [{"pair": "O2–O2", "distance_Å": 2.88, "neighbours": 2, "J_meV": 2.73}, {"pair": "O2–O2", "distance_Å": 3.09, "neighbours": 2, "J_meV": 2.51}, {"pair": "O2–O2", "distance_Å": 3.16, "neighbours": 2, "J_meV": 1.82}, {"pair": "O2–O2", "distance_Å": 4.28, "neighbours": 2, "J_meV": 1.31}, {"pair": "O1–O2", "distance_Å": 2.91, "neighbours": 4, "J_meV": 1.5}, {"pair": "O1–O2", "distance_Å": 4.13, "neighbours": 2, "J_meV": 2.28}, {"pair": "O1–O2", "distance_Å": 4.2, "neighbours": 4, "J_meV": 0.9}, {"pair": "O1–O1", "distance_Å": 2.98, "neighbours": 4, "J_meV": 0.7}]}, "structure": {"cell": {"a": 5.97, "c": 7.335}, "sites": [["Ba", "1a", 0, 0, 0], ["Ba", "2d", "1/3", "2/3", 0.3319], ["Y", "1b", 0, 0, 0.5], ["Sn", "2d", "1/3", "2/3", 0.8382], ["O", "3e", 0.5, 0, 0], ["O", "6i", 0.1726, 0.8274, 0.6781]], "relaxed_in": "r²SCAN", "starting_structure": "a calculated one from the Alexandria database"}, "ground_state": {"method": "r²SCAN", "program": "dft", "energy_above_hull_meV_per_atom": 37, "magnetic_order": "ferromagnetic", "kind_of_order_is_decided_in_this_method": false}, "notes_on_the_results": {"notes": ["No d or f shell in it has a moment of over 0.25 μB, so the model takes the atoms with the largest moments for its spins. Such moments needn't act as rigid spins, so its temperatures may be far off.", "An oxide or a halide without a gap is often a false metal, whose couplings can be far from the real crystal's.", "In this calculation it is a metal.", "All of one atom's couplings add up to: O1 +15.5, O2 +23.3 meV. The model fades them out between 12 and 24 Å, and each sum is of the faded ones, though the chief couplings are given whole.", "In the model this order is stable against every small turn, so no spiral, canting or other order lies lower.", "Moments this small change their size as they turn, which the model leaves out, so the temperatures may be wrong by a factor of two or more. Couplings that oppose this order cancel 38% of those that favour it. The Monte Carlo's figure is sensitive to errors in that share.", "The magnons are from linear spin-wave theory without anisotropy, and the stiffness D of ħω = Dq² is 476 meV Å². That is an exchange stiffness A of 0.82 pJ/m. But the long waves depend too much on distant couplings for that to be given as a value. The higher magnons would be broadened by the electrons' spin flips. The model holds these small moments at a fixed size, so its magnons may be far off.", "The response is on a k-mesh of 525 points, with a smearing of 0.1 eV.", "A metal's distant couplings converge slowly. In our test on 142 metals of up to 16 atoms, by the force theorem, a k-mesh 1.5 times as fine, with the couplings faded out by 36 Å, changed the mean-field temperature by a median 1%. It changed those stiffnesses and magnon speeds that we would give as values by a median 3%, and one in ten by over 14%, and it reversed the order's stability against small turns in 9 of the metals.", "The remaining notes are on the crystal's structure and ground state.", "The magnetic order is undecided, since the lowest states are too close to rank with confidence.", "The ground state's Fermi level lies about 0.2 eV below a gap of about 3.4 eV, with 1 hole between them for every 15 atoms. The crystal's carriers and moments are those of holes in its anions' p bands. A functional without exact exchange spreads such holes too far, and so can a hybrid on the same symmetric structure. A real crystal would probably trap them, on single anions or in bonds between two, and not be a magnetic metal."]}, "run_times": {"this_property": ["r²SCAN single point (15 atoms, 100 k-points, spin-polarised, light settings): 12 s on 4 vCPUs (AMD EPYC).", "r²SCAN single point with exchange couplings (15 atoms, 525 k-points, spin-polarised): 24 min on 8 vCPUs (Intel Xeon).", "UppASD, classical Heisenberg Monte Carlo temperature scan with the model's ground state and spin waves (9 spins and 10,299 couplings per cell, supercells of some thousands of spins): 4.4 min on 4 vCPUs (AMD EPYC).", "Together these used 3.6 vCPU-hours."]}}